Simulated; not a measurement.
{"formula": "LaPd3Zn2", "space_group": "P6/mmm", "property": "relaxed structure and formation energy", "method": {"name": "r²SCAN", "program": "dft", "known_error": "On alloys and other crystals with few anions or none in our tests, it missed measured formation enthalpies by 0.05 eV per atom and volumes by 1.5% on average. Its competing phases and elements may have used one too. Put on one zero, their energies agreed within 0.13 meV per atom in nine of ten, but about one magnetic run in fifty ended in another state."}, "notes": ["A learned potential took the relaxation's first steps, and DFT finished it. No distortion of lower symmetry was looked for, except any that an order of spins or orbitals brings, so the crystal may be unstable against one.", "The hull is built from a list of measured and predicted phases of these elements, in the same method. Most of those were relaxed by a learned potential and then loosely by DFT, which in a few left the potential's cell as it was.", "In our tests the cohesive energies of 22 transition metals missed by 0.4 eV per atom on average, and a compound carries its elements' errors in proportion.", "The states at the Fermi level are averaged over about 0.1 eV.", "The formation energy is relative to double hcp La, fcc Pd (ferromagnetic in r²SCAN, unlike the real metal; the moments lower that metal by about 10 meV per Pd atom) and hcp Zn.", "Our list of phases has no other structure of this formula, so none was compared."], "structure": {"cell": {"a": 5.58, "c": 3.999}, "sites": [["La", "1a", 0, 0, 0], ["Pd", "3g", 0.5, 0, 0.5], ["Zn", "2c", "1/3", "2/3", 0]], "relaxed_in": "r²SCAN", "before_relaxation": {"source": "a calculated one, made by putting other elements into a structure from the Materials Project or the Crystallography Open Database and relaxing it with the learned potential PET-OMat", "space_group": "P6/mmm", "cell": {"a": 5.617, "c": 4.056}, "sites": [["La", "1a", 0, 0, 0], ["Pd", "3g", 0.5, 0, 0.5], ["Zn", "2c", "1/3", "2/3", 0]]}}, "values": {"formation_energy_eV_per_atom": -0.733, "energy_above_hull_meV_per_atom": 0, "cohesive_energy_eV_per_atom": 3.93, "band_gap_eV": 0.0, "states_at_fermi_level_per_eV_per_atom": 0.42, "unenhanced_sommerfeld_coefficient_mJ_per_K2_per_mol_of_atoms": 0.99, "density_g_per_cm3": 9.07, "volume_Å3_per_atom": 17.97, "magnetic_order": "none", "dimensions_of_bonding": 3, "is_polar": false, "nearest_neighbours_Å": {"Pd–Zn": 2.57, "La–Zn": 3.22}, "neighbours": {"La": "6 Zn at 3.22 Å, 12 Pd at 3.43 Å and 2 La at 4.00 Å", "Pd": "4 Zn at 2.57 Å, 4 Pd at 2.79 Å and 4 La at 3.43 Å [icosahedron]", "Zn": "6 Pd at 2.57 Å, 3 La at 3.22 Å and 3 Zn at 3.22 Å"}, "lowest_mixture_of_other_formulas": [{"formula": "La6Pd13Zn4", "space_group": "Im-3m", "share_of_atoms": 0.511, "formation_energy_eV_per_atom": -0.825, "structure_is_from": "the Materials Project"}, {"formula": "PdZn", "space_group": "P4/mmm", "share_of_atoms": 0.289, "formation_energy_eV_per_atom": -0.596, "structure_is_from": "the Materials Project"}, {"formula": "LaPd2Zn3", "space_group": "P6/mmm", "share_of_atoms": 0.2, "formation_energy_eV_per_atom": -0.64, "structure_is_by_analogy": true}], "energy_above_that_mixture_meV_per_atom": -11}, "notes_on_the_results": {"notes": ["The relaxed crystal is itself among the listed phases, one built by analogy with a form of LaNi₃Zn₂.", "No lower state came from starting with parallel or opposed spins."]}, "run_times": {"relaxation_and_ground_state": ["The learned potential PET-MAD, first guess at the structure, which DFT may not use (6 atoms): 12 s on 4 vCPUs (AMD EPYC).", "r²SCAN single point, 10 runs: from 7 s (6 atoms, 432 k-points, light settings) to 16 s (12 atoms, 245 k-points, spin-polarised, light settings) on 4 vCPUs (AMD EPYC), summing to 96 s.", "r²SCAN single point, 2 runs (12 atoms, spin-polarised, light settings): 12 s (240 k-points) and 12 s (216 k-points) on 16 vCPUs (AMD EPYC).", "r²SCAN relaxation (6 atoms, 490 k-points, 5 steps): 16 s on 4 vCPUs (AMD EPYC).", "r²SCAN relaxation (6 atoms, 972 k-points, 4 steps): 7 s on 16 vCPUs (AMD EPYC).", "r²SCAN single point with band energies (6 atoms, 490 k-points, bands at 185 k-points): 14 s on 4 vCPUs (AMD EPYC).", "Together these used 17 vCPU-minutes."]}}